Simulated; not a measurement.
{"material": "amorphous Ti₅₂Si₃₀La₁₈ oxide", "family": "optical oxide films and glasses", "design": {"base": "Ti", "second": "Si", "second_percent": 30, "third": "La", "third_percent": 18, "fourth": null, "fourth_percent": 0}, "nominal_atomic_percent": {"La": 6.19, "O": 65.64, "Si": 10.31, "Ti": 17.87}, "method": "One cell of this glass, which learned potentials quenched from the melt and DFT then relaxed. One cell's values scatter about the glass's. Springs kept the hot anions from pairing. So fast a quench leaves more disorder than a real glass has, and the composition may really crystallise or unmix. VASP then calculated the cells in r²SCAN+rVV10 at one k-point, without spin. A cell counts as relaxed if no force is over 0.15 eV/Å. A learned potential proposes how the ions follow a strain or a field, and directions in which it slides are pinned. That can leave one cell's modulus a fifth too high. The moduli are Voigt's averages, an upper bound. Neighbours are counted within 1.32 times the cation's usual distance to its three nearest anions, and their means are over the cations. The mean bond length averages each kind of bond's median. The formation energy is from the elements' crystals and molecules, whose runs had their own cutoff and k-meshes, with no correction. The electrons' responses are plain r²SCAN's. The spectrum is of independent electrons on a finer mesh, with the empty bands raised by HSE06's shift. Tauc's line is fitted where α is 30,000 to 200,000 per cm, and no gap is given where it ends well below the cells' lowest transitions. The index is at 633 nm, from ε∞ in a finite field, with that spectrum's dispersion.", "check_against_measurements": {"summary": "Against measurements on dense films and bulk glasses of oxides and oxynitrides, this method's mean error, and its root-mean-square error in a change, were: density 1% low and 5% (45 cases); Young's modulus 18% low and 21% (29 cases); index 1% high and 3% (34 cases); dielectric constant κ 3% low and 37% (76 cases); Tauc gap 13% low and 23% (31 cases, and 1 with no value). Over amorphous materials of all sorts, they were 1% high and 2% for 50 bond lengths, and 1% high and 13% for 53 coordination numbers. No formation energy or thermal conductivity was compared.", "properties": {"density": {"bar": "met", "least_change_taken_as_resolved": "12%"}, "Young's modulus": {"bar": "missed, with an error in a change of 21% (23% among films), against a bar of 11% and 64% for predicting no change", "least_change_taken_as_resolved": "26%"}, "refractive index": {"bar": "missed, with an error in a change of 4.1% among films, against a bar of 3.5% and 19% for predicting no change", "least_change_taken_as_resolved": "7%"}, "dielectric constant κ": {"bar": "missed, with an error in a change of 37% (45% among films), against a bar of 15% and 90% for predicting no change", "least_change_taken_as_resolved": "57%"}, "Tauc gap": {"bar": "missed, with an error in a change of 23%, against a bar of 9% and 39% for predicting no change", "least_change_taken_as_resolved": "26%"}, "mean bond length": {"bar": "missed, with an error in a change of 2.7% among films, against a bar of 2% and 22% for predicting no change", "least_change_taken_as_resolved": "4%"}, "mean coordination number": {"bar": "missed, with an error in a change of 13% (15% among films), against a bar of 10% and 69% for predicting no change", "least_change_taken_as_resolved": "17%"}}}, "atoms_in_the_cell": {"La": 6, "O": 67, "Si": 11, "Ti": 18}, "density_g_per_cm3": 3.929, "youngs_modulus_gpa": 88.313, "mean_coordination": 5.343, "mean_bond_length_angstrom": 2.005, "formation_energy_ev_per_atom": -3.284, "static_dielectric_constant": 16.785, "refractive_index": 2.027, "tauc_gap_ev": 4.334, "bulk_modulus_gpa": 65.398, "shear_modulus_gpa": 34.634, "electronic_dielectric_constant": 3.945, "hse06_gap_between_levels_at_gamma_ev": 4.528, "failures": [], "structure_from_the_learned_potential": {"cubic_cell_side_angstrom": 10.881, "positions_angstrom": {"La": [[5.54, 1.754, 2.865], [2.905, 5.172, 9.39], [5.084, 0.735, 9.552], [7.213, 8.511, 4.252], [7.916, 1.688, 6.422], [8.922, 8.937, 0.591]], "O": [[7.714, 7.376, 2.128], [2.458, 2.433, 2.572], [10.54, 6.089, 2.372], [10.205, 3.194, 6.028], [1.732, 7.116, 10.757], [4.569, 3.55, 9.482], [4.124, 7.141, 9.664], [2.471, 4.397, 4.573], [9.349, 1.644, 0.056], [4.473, 8.749, 7.587], [4.758, 9.305, 10.438], [1.167, 0.574, 1.201], [1.977, 5.051, 1.888], [10.121, 8.052, 7.508], [7.031, 3.9, 7.63], [1.641, 4.035, 7.171], [9.268, 0.081, 7.897], [6.912, 2.323, 10.062], [6.146, 6.86, 6.053], [5.353, 6.048, 1.095], [5.939, 5.884, 8.677], [7.459, 7.635, 8.091], [7.027, 0.236, 4.125], [8.872, 9.821, 2.682], [4.071, 3.435, 6.555], [4.185, 1.526, 4.948], [7.873, 1.771, 2.052], [4.225, 4.116, 2.717], [0.553, 5.778, 8.797], [9.651, 1.375, 4.444], [5.395, 8.416, 2.188], [1.527, 10.082, 3.346], [3.96, 10.787, 3.004], [6.813, 7.759, 10.738], [5.808, 1.49, 7.199], [1.948, 8.202, 8.463], [2.846, 10.325, 9.335], [6.332, 3.638, 1.503], [0.281, 8.747, 1.46], [7.422, 9.891, 6.296], [0.092, 3.528, 3.371], [0.888, 10.359, 7.325], [3.952, 7.938, 4.872], [3.337, 5.853, 6.793], [10.252, 3.58, 8.998], [6.846, 9.829, 9.007], [1.327, 1.716, 4.889], [3.77, 1.183, 0.651], [6.899, 2.929, 4.66], [0.476, 1.119, 9.215], [2.207, 7.49, 2.942], [7.852, 4.642, 10.415], [6.036, 0.062, 1.145], [10.77, 5.906, 6.065], [8.638, 4.341, 2.803], [9.202, 7.932, 5.074], [3.407, 0.947, 7.463], [2.802, 10.153, 5.514], [6.165, 5.541, 3.493], [8.132, 5.318, 5.653], [9.834, 6.968, 10.401], [9.037, 5.532, 8.09], [10.123, 4.061, 0.72], [10.561, 9.466, 9.621], [1.723, 2.857, 0.03], [2.723, 9.364, 0.999], [0.996, 8.07, 5.491]], "Si": [[6.312, 7.356, 1.349], [5.537, 4.861, 2.159], [10.816, 2.494, 4.67], [2.857, 4.421, 6.159], [10.424, 7.503, 5.974], [1.363, 9.908, 1.724], [10.743, 10.692, 8.531], [2.618, 4.056, 2.972], [4.389, 1.843, 6.535], [2.331, 1.754, 1.042], [10.151, 4.523, 2.317]], "Ti": [[2.279, 8.58, 4.406], [5.856, 8.033, 9.179], [7.511, 4.528, 4.216], [3.0, 8.555, 10.099], [8.125, 9.369, 7.752], [7.985, 2.86, 0.518], [7.323, 5.833, 7.273], [10.714, 4.575, 7.246], [2.682, 0.574, 4.298], [1.181, 6.828, 1.674], [0.295, 7.613, 9.05], [9.51, 5.24, 9.856], [4.63, 9.949, 1.452], [4.471, 7.314, 6.44], [6.275, 4.082, 9.26], [8.505, 0.572, 3.224], [10.83, 2.43, 10.295], [2.652, 10.057, 7.569]]}}, "structure_relaxed_by_dft": {"cubic_cell_side_angstrom": 10.914, "positions_angstrom": {"La": [[5.468, 1.749, 2.899], [2.812, 5.107, 9.496], [5.169, 0.639, 9.595], [7.259, 8.543, 4.281], [7.88, 1.567, 6.333], [8.887, 8.874, 0.583]], "O": [[7.716, 7.362, 2.165], [2.541, 2.475, 2.567], [10.591, 6.162, 2.484], [10.278, 3.219, 5.949], [1.692, 7.156, 10.762], [4.586, 3.626, 9.458], [4.091, 7.06, 9.709], [2.361, 4.391, 4.633], [9.456, 2.075, 0.373], [4.709, 8.607, 7.701], [4.784, 9.24, 10.498], [1.221, 0.585, 1.278], [2.028, 5.103, 1.925], [10.164, 8.077, 7.492], [7.019, 3.888, 7.593], [1.647, 4.047, 7.241], [9.199, 0.179, 7.932], [6.877, 2.351, 10.134], [6.209, 6.807, 6.023], [5.266, 6.1, 1.239], [6.027, 5.902, 8.697], [7.522, 7.604, 8.075], [7.07, 0.247, 4.192], [8.826, 9.858, 2.635], [4.068, 3.442, 6.536], [4.186, 1.467, 4.997], [7.673, 1.687, 2.007], [4.238, 4.194, 2.959], [0.543, 5.872, 8.734], [9.659, 1.446, 4.304], [5.435, 8.472, 2.242], [1.549, 10.055, 3.381], [3.932, 10.802, 3.014], [6.799, 7.686, 10.805], [5.791, 1.471, 7.229], [1.935, 8.326, 8.466], [2.946, 10.343, 9.355], [6.221, 3.685, 1.533], [0.272, 8.789, 1.453], [7.445, 9.88, 6.375], [0.123, 3.564, 3.281], [0.79, 10.547, 7.435], [4.02, 8.0, 4.912], [3.352, 5.873, 6.779], [10.373, 3.621, 8.995], [6.971, 9.773, 9.144], [1.309, 1.695, 4.811], [3.811, 1.17, 0.648], [6.977, 2.949, 4.554], [0.32, 1.092, 9.484], [2.22, 7.532, 2.944], [7.932, 4.643, 10.45], [6.012, 0.021, 1.114], [10.818, 5.915, 6.039], [8.711, 4.235, 2.471], [9.265, 7.938, 5.043], [3.346, 0.99, 7.502], [2.775, 10.162, 5.597], [6.311, 5.538, 3.539], [8.214, 5.252, 5.589], [9.837, 7.004, 10.363], [9.08, 5.472, 8.049], [10.54, 4.428, 0.573], [10.401, 9.49, 9.597], [1.808, 2.873, 0.032], [2.721, 9.381, 0.979], [1.031, 8.09, 5.527]], "Si": [[6.299, 7.365, 1.399], [5.503, 4.908, 2.283], [10.855, 2.518, 4.581], [2.838, 4.434, 6.198], [10.477, 7.514, 5.965], [1.379, 9.925, 1.745], [10.633, 10.802, 8.633], [2.61, 4.089, 3.036], [4.362, 1.847, 6.58], [2.382, 1.752, 1.06], [10.27, 4.595, 2.201]], "Ti": [[2.326, 8.568, 4.44], [5.882, 7.931, 9.182], [7.696, 4.491, 4.092], [3.031, 8.535, 10.106], [8.182, 9.343, 7.832], [7.836, 2.941, 0.632], [7.392, 5.789, 7.221], [10.732, 4.576, 7.209], [2.676, 0.533, 4.336], [1.18, 6.86, 1.684], [0.282, 7.656, 9.061], [9.57, 5.26, 9.867], [4.62, 9.945, 1.451], [4.548, 7.279, 6.451], [6.302, 4.088, 9.24], [8.476, 0.581, 3.165], [10.91, 2.598, 10.393], [2.517, 10.17, 7.612]]}}, "run_times": ["melt and quench on the learned potential PET-MAD-S 1.6 (with VASP's single points, to correct its pressure), 6 runs (96 to 102 atoms): 5,801 to 8,369 s each on 4 vCPUs (AMD EPYC).", "r²SCAN+rVV10 relaxation in VASP, 6 runs (96 to 102 atoms): 335 to 1,019 s each on 16 vCPUs (AMD EPYC, Intel Xeon).", "r²SCAN response to a field in VASP, 4 runs (96 to 102 atoms): 2,048 to 2,840 s each on 16 vCPUs (AMD EPYC).", "r²SCAN+rVV10 force constants in VASP, 4 runs (96 to 102 atoms): 704 to 1,010 s each on 16 vCPUs (AMD EPYC, Intel Xeon).", "r²SCAN+rVV10 elastic constants in VASP, 6 runs (96 to 102 atoms): 989 to 2,024 s each on 16 vCPUs (AMD EPYC, Intel Xeon).", "HSE06 levels in VASP, 4 runs (96 to 102 atoms): 222 to 363 s each on 16 vCPUs (AMD EPYC, Intel Xeon).", "r²SCAN optical spectrum in VASP, 4 runs (96 to 102 atoms): 572 to 1,169 s each on 16 vCPUs (AMD EPYC, Intel Xeon)."]}